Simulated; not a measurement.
{"formula": "PbFeO(BO3)", "space_group": "Pnma", "property": "relaxed structure and ground state", "method": {"name": "rev-vdW-DF2", "program": "VASP 6.6.1", "in_general": "The crystal is relaxed with density functional theory in VASP, a plane-wave PAW code, using rev-vdW-DF2, a nonlocal van der Waals functional, with spin. DFT starts from a learned potential's guess (PET-MAD or PET-OMat) where that lies near the starting structure, and from the starting structure too where the guess goes far. A few collinear magnetic orders are tried wherever a moment survives, and the relaxation keeps the starting symmetry unless such an order lowers it. All this is at 0 K, for perfectly ordered crystals, without zero-point energy, spin–orbit coupling or a Hubbard U. VASP gives the energies, forces and stresses, and our own optimiser moves the atoms and the cell, with the stress corrected for the finite cutoff.", "caveats": ["Spin–orbit coupling, which is left out, may narrow or close this gap. In our tests on 186 insulators with lead, pooled over methods from PBE and r²SCAN to hybrids and G₀W₀, it took 0.3 eV off the gap in the median, and up to 1.4.", "This functional's exchange is a GGA's, which makes a magnetic insulator's gap far too narrow, or closes it. In our test rev-vdW-DF2 gave NiCl₂ 1.0 eV, where HSE06 gave 4.2."]}, "notes": ["This functional's exchange is a GGA's, which makes a magnetic insulator's gap far too narrow, or closes it. In our test rev-vdW-DF2 gave NiCl₂ 1.0 eV, where HSE06 gave 4.2."], "structure": {"cell": {"a": 6.592, "b": 5.936, "c": 8.792}, "sites": [["Pb", "4c", 0.0195, 0.25, 0.3491], ["Fe", "4a", 0, 0, 0], ["B", "4c", 0.2816, 0.25, 0.7622], ["O", "4c", 0.2058, 0.25, 0.9093], ["O", "4c", 0.3868, 0.25, 0.3994], ["O", "8d", 0.1782, 0.5462, 0.1896]], "relaxed_in": "rev-vdW-DF2", "starting_structure": "a measured one from the Crystallography Open Database", "before_relaxation": {"space_group": "Pnma", "cell": {"a": 7.009, "b": 5.941, "c": 8.334}, "sites": [["Pb", "4c", 0.0562, 0.25, 0.357], ["Fe", "4a", 0, 0, 0], ["B", "4c", 0.28, 0.25, 0.7657], ["O", "4c", 0.182, 0.25, 0.9106], ["O", "4c", 0.3929, 0.25, 0.3845], ["O", "8d", 0.1697, 0.5494, 0.195]]}}, "values": {"volume_Å3_per_atom": 12.29, "density_g_per_cm3": 6.52, "formation_energy_eV_per_atom": -1.768, "band_gap_eV": 0.28, "least_direct_gap_eV": 0.32, "magnetic_order": "antiferromagnetic", "net_spin_moment_μB_per_formula_unit": 0.0, "largest_atomic_spin_moment_μB": 3.4}, "measured": ["Measured at an unlisted temperature: a = 7.009 Å, b = 5.941 Å and c = 8.334 Å (Park et al., Chemistry of Materials, 2003; COD 4000265). The relaxed volume is 0.9% smaller. In the measured cell, the relaxed fractional coordinates put every atom within 0.27 Å of its measured place. One Pb atom's 4 nearest O in the measured crystal lie at a mean of 2.36 Å, and in the relaxed one the same atoms lie at a mean of 2.44 Å. Either the calculation or the measurement may be at fault, since published coordinates are often much less sure than the cell."], "notes_on_the_results": {"notes": ["Relaxed PbFeO(BO₃): space group Pnma, 28 atoms in the primitive cell, 12.29 Å³ per atom, 6.52 g/cm³", "Neighbours: Pb has 7 O (4 at 2.35 to 2.48 and 3 at 2.88 to 2.96 Å) [2 more O at 3.52 Å]. Fe has 6 O (2 at 1.88, 2 at 2.06 and 2 at 2.16 Å) [FeO₆ octahedron, uneven bonds, angles 83 to 97°]. B has 3 O at 1.39 Å. O1 has 1 B at 1.39 Å, 2 Fe at 2.16 Å and 1 Pb at 2.96 Å. O2 has 2 Fe at 1.88 Å (104° apart) and 2 Pb at 2.35 and 2.46 Å. O3 has 1 B at 1.39 Å, 1 Fe at 2.06 Å (B–O–Fe 127°) and 2 Pb at 2.48 and 2.88 Å. The shortest Fe–Fe distance is 2.97 Å, Pb–Fe 3.41 Å and Pb–Pb 3.73 Å.", "Formation energy: −1.768 eV per atom, from fcc Pb (space group Fm-3m), ferromagnetic bcc Fe (space group Im-3m), α-rhombohedral B (space group R-3m) and O₂ molecules.", "Magnetism: antiferromagnetic, with no net moment. Spins are opposed in all of the Fe–Fe pairs at 2.97 Å. The spins form alternating (010) layers, 3.0 Å apart. The moments within atomic spheres, whose radii are about 0.4 of each atom's shortest bond and so grow with it, are Fe ±3.40, O3 ±0.05 μB.", "This is the lowest state found from 13 collinear starts. On the structure relaxed from parallel spins, rougher runs with fewer k-points give the states these energies in meV per Fe, by the share of Fe–Fe pairs that are opposed: this order (all at 2.95 Å, none at 5.51 Å and none at 6.64 Å), −184; all at 2.95 Å, half at 5.51 Å and none at 6.64 Å, −174; all at 2.95 Å, half at 5.51 Å and all at 6.64 Å, −171; all at 2.95 Å, all at 5.51 Å and none at 6.64 Å, −160; parallel, 0. With each relaxed and with the full k-points, this state lies 200 meV per Fe below parallel spins. The list leaves out further states, from −106 up. In the list, the state at 0 is a metal.", "Band gap (rev-vdW-DF2): 0.28 eV, indirect, from the zone-boundary point k = (0.5, 0.5, 0.5) to Γ. The least direct gap is 0.32 eV, at the zone-boundary point k = (0, 0.5, 0). Spin–orbit coupling, which is left out, may narrow or close this gap. In our tests on 186 insulators with lead, pooled over methods from PBE and r²SCAN to hybrids and G₀W₀, it took 0.3 eV off the gap in the median, and up to 1.4. Here k is in the reciprocal axes of the conventional cell."]}, "run_times": {"this_calculation": ["The learned potential PET-OMat, first guess at the structure, which DFT may not use (28 atoms): 12 s on 4 vCPUs (Intel Xeon).", "VASP, rev-vdW-DF2 single point, 19 runs: from 2.0 min (28 atoms, 54 k-points, light settings) to 61 min (56 atoms, 24 k-points, spin-polarised, light settings) on 32 vCPUs (AMD EPYC), summing to 3.6 h.", "The learned potential PET-OMat, finite-difference Hessian to precondition DFT's relaxation, 6 runs: from 10 s (28 atoms) to 16 s (56 atoms) on 4 vCPUs (AMD EPYC), summing to 76 s.", "VASP, rev-vdW-DF2 relaxation, 6 runs: from 18 min (28 atoms, 36 k-points, spin-polarised, 4 steps) to 1.7 h (56 atoms, 18 k-points, spin-polarised, 6 steps) on 32 vCPUs, summing to 5.2 h.", "VASP, rev-vdW-DF2 single point with band energies (28 atoms, 72 k-points, bands at 188 k-points, spin-polarised): 63 min on 32 vCPUs (AMD EPYC).", "Together these used 314 vCPU-hours."]}}